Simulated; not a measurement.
{"subject": "Segregation of Si in place of Mo to the coincidence interface of tetragonal MoSi2(110) with N-terminated wurtzite AlN(000-1)", "series": ["Guests in place of Mo at the coincidence interface of tetragonal MoSi2(110) with N-terminated wurtzite AlN(000-1), in which the guest changes", "Si in place of Mo at the interfaces of MoSi2 (C11b), in which the other material or the faces that meet changes"], "method": "Plane-wave PAW r²SCAN, at a cutoff of 510 eV, with no spin–orbit coupling, zero-point energy or entropy. The periodic cell has 153 sites and one guest for every 0.71 nm² of the interface, 9.0 Å from its images. Its size is fixed, and its second interface, whose atoms are held, is 15.7 Å away across the MoSi2. The learned potential PET-MAD proposed forms at the interface from 40 starts. r²SCAN relaxed 4 of those forms, mostly the likeliest to be lowest. The perfect crystal, in a cell of 81 sites, was searched likewise. A guest beside a vacancy wasn't tried, and a large one may lie lower there. Nor was it tried on the sites of the AlN or inside that, where it may lie lower. Relaxations ran to 0.015 eV/Å, looser than the program's default, on 6 k-points with a Gaussian smearing of 0.25 eV. Each energy is a single point on 30 k-points, at a smearing of 0.15 eV, with a search for lower electronic states, extrapolated to no smearing. In those the program solves a few k-points and interpolates to the rest, which isn't its default, and the search's trials take a coarser mesh. The other cells' meshes are about as dense. The other methods are such single points on r²SCAN's lowest structures, scaled to their own volume of MoSi2: PBEsol (480 eV, lengths × 0.9978) and RPBE (480 eV, lengths × 1.0101). Neighbours are an element's atoms up to 1.25 times as far as its nearest. A segregation energy is a form's energy less that of the guest's lowest form in the perfect crystal, so a negative one means that the interface binds it. The perfect crystal's lowest form was also relaxed in r²SCAN in a cell of 432 sites. That changes its lowest energy by -0.42 eV in r²SCAN, -0.34 eV in PBEsol and -0.31 eV in RPBE, and the segregation energies count from there. Whether the guest would dissolve or precipitate isn't tested.", "known_errors": "In our tests on 6 cases at interfaces, twice the area moved the lowest segregation energy by 0.04 eV on average (8% of the mean size, and at most 0.11 eV), and the change in the work of separation by 0.07 eV on average (8% of the mean size, and at most 0.18 eV). Harder searches on other potentials found a form over 0.05 eV lower, in the bulk or at the interface, in none of 20 random cases, and on the faces in 4 of 20. None of those tests had a compound wire or SiO2. In MoSi2 and WSi2 a defect's energy can converge slowly with the cell's size. So a weak binding's sign may differ at a lower coverage. ", "lab_check": "Too few measurements could be compared to pass or fail our segregation energies at interfaces. Against the only one, a loosely measured enthalpy at Al's interface with Al₂O₃, r²SCAN bound the guest too weakly, by 57% of the measured size.", "clean_interface": {"method": "r²SCAN", "surface_cells_of_wire_and_partner": [4, 9], "angle_between_their_shortest_lattice_vectors_deg": 0.1, "wire_strain_percent": 0, "partner_principal_strains_percent": [-2.8, -3.1], "wire_thickness_A": 15.7, "partner_thickness_A": 10.5, "wire_atoms_in_a_full_layer": 12, "wire_atoms_added_at_the_interface": 9, "wires_outer_layers": [{"atoms": 9, "spacing_from_the_partners_first_layer_A": 1.87}], "pairs_across_the_interface": {"Mo-Al": {"shortest_A": 3.15, "within_3.3_A": {"pairs_per_nm2": 9.9, "mean_A": 3.2}}, "Mo-N": {"shortest_A": 2.15, "within_2.7_A": {"pairs_per_nm2": 4.2, "mean_A": 2.19}}, "Si-Al": {"shortest_A": 2.7, "within_2.78_A": {"pairs_per_nm2": 2.8, "mean_A": 2.71}}, "Si-N": {"shortest_A": 1.78, "within_2.18_A": {"pairs_per_nm2": 8.5, "mean_A": 1.81}}}, "work_of_separation_J_m2": 4.96, "parted_face": "The faces keep the interface's own arrangement or number of atoms, so they aren't both perfect.", "work_of_adhesion_against_a_perfect_face_J_m2": 3.94, "work_of_parting_one_layer_within_the_wire_J_m2": 3.26, "found_by": "learned potentials' searches over translations and the number of the wire's formula units, with the lowest forms relaxed in r²SCAN. The orientation and termination were chosen, and the interface was kept sharp."}, "in_the_perfect_crystal": [{"form": "in place of Mo", "r²SCAN": {"site_without_the_guest": {"neighbours": "10 Si at a mean 2.60 Å and 4 Mo at a mean 3.20 Å", "Voronoi_volume_A3": 13.3}, "guest_off_that_site_A": 0.4, "guest_to_neighbours_A": {"Si": [2.43, 2.43, 2.63, 2.64, 2.68, 2.68, 2.68, 2.69, 2.97, 2.97], "Mo": [2.92, 2.92, 3.54, 3.54]}, "guest_Voronoi_volume_A3": 13.9, "largest_move_of_the_host_A": 0.17, "guest_Bader_charge_e": 0.02}}], "at_the_interface": [{"form": "in place of Mo, 1.0 Å from the plane (the tightest site)", "such_places_per_nm2": 1.41, "r²SCAN": {"site_without_the_guest": {"neighbours": "1 N at a mean 2.15 Å, 6 Si at a mean 2.54 Å and 4 Mo at a mean 3.00 Å", "Voronoi_volume_A3": 12.9}, "guest_off_that_site_A": 0.42, "guest_to_neighbours_A": {"N": [1.79], "Si": [2.46, 2.47, 2.58, 2.59, 2.85, 2.86]}, "guest_Voronoi_volume_A3": 12.3, "largest_move_of_the_host_A": 0.35, "guest_Bader_charge_e": 0.7, "segregation_energy_eV": -4.61}}, {"form": "in place of Mo, 1.1 Å from the plane", "such_places_per_nm2": 1.41, "r²SCAN": {"site_without_the_guest": {"neighbours": "1 N at a mean 2.21 Å, 6 Si at a mean 2.56 Å and 4 Mo at a mean 3.08 Å", "Voronoi_volume_A3": 13.3}, "guest_off_that_site_A": 0.49, "guest_to_neighbours_A": {"N": [1.83], "Si": [2.46, 2.52, 2.54, 2.55, 2.68]}, "guest_Voronoi_volume_A3": 13.2, "largest_move_of_the_host_A": 0.29, "guest_Bader_charge_e": 0.67, "segregation_energy_eV": -4.5}}, {"form": "in place of Mo, 1.1 Å from the plane", "such_places_per_nm2": 1.41, "r²SCAN": {"site_without_the_guest": {"neighbours": "1 N at a mean 2.21 Å, 6 Si at a mean 2.55 Å and 4 Mo at a mean 3.09 Å", "Voronoi_volume_A3": 13.2}, "guest_off_that_site_A": 0.46, "guest_to_neighbours_A": {"N": [1.83], "Si": [2.46, 2.49, 2.51, 2.54, 2.65]}, "guest_Voronoi_volume_A3": 13.0, "largest_move_of_the_host_A": 0.31, "guest_Bader_charge_e": 0.68, "segregation_energy_eV": -4.46}}, {"form": "in place of Mo, 3.1 Å from the plane (the roomiest site)", "such_places_per_nm2": 1.41, "r²SCAN": {"site_without_the_guest": {"neighbours": "10 Si at a mean 2.66 Å and 3 Mo at a mean 3.08 Å", "Voronoi_volume_A3": 13.8}, "guest_to_neighbours_A": {"Si": [2.43, 2.49, 2.63, 2.64, 2.67, 2.74, 2.75, 2.91, 2.99, 3.02], "Mo": [2.67, 2.94]}, "guest_Voronoi_volume_A3": 14.3, "largest_move_of_the_host_A": 0.64, "guest_Bader_charge_e": -0.12, "segregation_energy_eV": -2.82}}], "lowest_form": {"segregation_energy_eV": {"r²SCAN": -4.61, "PBEsol": -4.28, "RPBE": -4.15}, "agreement": "The methods agree on the sign. In r²SCAN, PBEsol and RPBE the interface binds the guest. They span 0.46 eV, or 10% of the largest."}, "cohesion": {"method": "The cell is parted between its two materials by 13 Å of vacuum, with a dipole correction, and relaxed. The change in the work of separation is the guest's energy on the faces less that in its lowest form at the interface (Rice and Wang's measure), so a positive one strengthens it and a negative one embrittles it. This is ideal brittle parting, with no plasticity, and it matters only as far as the guest gathers there. r²SCAN relaxed 4 of the potential's forms on the faces. The two materials stay joined at the cell's second interface.", "lab_check": "This sort missed its lab check, of the sign of a guest's effect on adhesion. With the guest in the lowest form that counted on either face, r²SCAN (in some cases r²SCAN+rVV10) had the right sign in 12 of 13 cases where it lowers a measured adhesion, and in 6 of 11 where it raises one (3 of 11 before we found values on oxides' faces unsound, and stopped counting them). With the guest kept on the wire's face those were 9 of 13 and 9 of 11. Most of the measurements are loose, and a bare face can be far more reactive than a real one.", "doubts": ["Some of these results are doubtful; see the notes after them."], "with_the_guest_on_the_face_of_the_wire": {"form": "in place of Mo, 0.6 Å beneath the outermost plane of the face of MoSi2, though open to the vacuum", "r²SCAN": {"site_without_the_guest": {"neighbours": "2 Mo at a mean 2.77 Å and 6 Si at a mean 2.64 Å"}, "guest_off_that_site_A": 1.34, "guest_to_neighbours_A": {"Si": [2.39, 2.5, 2.54, 2.91], "Mo": [2.52, 2.56]}, "largest_move_of_the_host_A": 1.32, "guest_Bader_charge_e": -0.04, "change_in_work_function_eV": -0.09, "segregation_energy_eV": -6.58}, "change_in_work_of_separation_eV_per_guest": {"r²SCAN": -1.97, "PBEsol": -2.0, "RPBE": -1.85}}, "with_the_guest_on_the_face_of_the_other_material": {"form": "0.7 Å beyond the outermost plane of the face of AlN, with one Mo site left empty on the other face", "r²SCAN": {"site_without_the_guest": {"neighbours": "6 Si at a mean 2.52 Å and 4 Mo at a mean 3.11 Å"}, "guest_to_neighbours_A": {"N": [1.69, 1.69, 1.69]}, "largest_move_of_the_host_A": 1.42, "guest_Bader_charge_e": 2.85, "change_in_work_function_eV": -0.81}}, "notes_on_the_results": {"doubts": ["A form that counts on the faces moves three or more of the host's atoms by over 0.6 Å in this narrow cell, so its energy may depend on the coverage. ", "In r²SCAN, PBEsol and RPBE, on the faces, the cell without the guest is magnetic, and the guest can change its moments.", "The clean MoSi2 parts more easily within itself, so this isn't where the joint would break, and its own atoms may also gain by staying on the other face.", "So its faces are metastable, and the value of a guest that disturbs them is unsure by up to about 1.1 eV."]}}, "structure": {"about": "The lowest form at the interface, relaxed in r²SCAN, in Å, from the guest outwards. The interface is normal to z.", "cell": [[9.035, 0.0, 0.0], [4.496, 7.837, 0.0], [1.153, 0.649, 26.192]], "atoms": "Si 0.00 0.00 0.00; N 0.01 0.00 1.79; Si -1.25 2.11 -0.22; Si 1.27 -2.10 -0.24; Si -2.57 -0.09 -0.22; Si 2.58 0.08 -0.24; Mo 1.25 2.25 -0.53; Mo -1.25 -2.26 -0.53; Si 1.11 0.61 -2.56; Si -1.13 -0.62 -2.55; Al -1.53 0.86 2.29; Al 0.04 -1.77 2.29; Al 1.55 0.88 2.29; N -1.56 2.57 1.50; N 1.58 -2.58 1.48; N -1.45 -2.58 1.66; N -3.02 -0.01 1.54; N 1.50 2.56 1.65; N 3.04 0.01 1.52; Mo -1.13 2.05 -2.67; Mo 1.12 -2.05 -2.68; Al 0.00 3.44 2.15; Al -2.97 -1.76 2.20; Al 3.12 -1.76 2.11; Si -3.37 0.73 -2.47; Si 3.36 -0.74 -2.49; Si 1.03 3.39 -2.65; Si -1.05 -3.39 -2.66; N -1.52 0.87 4.13; N 1.53 0.86 4.14; N 0.04 -1.76 4.14; Mo 3.40 1.87 -2.49; Mo -3.42 -1.88 -2.49; Al 0.01 -0.01 4.75; Mo -0.01 0.00 -4.83; Si -3.83 -3.10 -0.28; Si 3.93 3.12 -0.32; Al 4.52 0.92 2.11; Al 2.97 3.51 2.19; N 3.05 -1.75 4.00; N -0.02 3.48 4.04; N -3.00 -1.73 4.08; N -4.43 -2.66 1.42; N 4.47 2.65 1.39; Si 2.25 1.30 -4.78; Si -2.27 -1.30 -4.78; Si 2.24 -1.31 -4.81; Si -2.26 1.30 -4.80; Si -0.02 2.62 -4.84; Si 0.01 -2.62 -4.85; Al 1.50 2.62 4.70; Al 3.05 -0.01 4.70; Al 1.55 -2.62 4.71; Al -1.53 2.63 4.72; Al -1.49 -2.62 4.75; Al -3.03 0.00 4.75; N 4.54 0.89 4.01; N 3.02 3.49 4.08; Mo -4.53 0.00 -4.77; Mo -2.26 -3.92 -4.79; N 0.00 -0.01 6.61; Si 5.67 3.22 -2.50; Si -5.69 -3.23 -2.51; Al -4.50 -2.62 4.71; Al 4.52 2.62 4.70; Si 4.51 2.58 -4.77; Si -4.52 -2.59 -4.78; Si 1.11 0.64 -7.07; Si -1.13 -0.65 -7.07; N 1.51 2.62 6.57; N 3.04 -0.01 6.56; Al 5.99 3.50 2.08; N -1.52 2.62 6.60; N 1.53 -2.63 6.59; N -3.01 -0.01 6.63; N -1.49 -2.61 6.63; Al 1.52 0.87 7.18; Mo 1.13 -1.96 -7.07; Mo -1.14 1.95 -7.07; Al 0.03 -1.75 7.27; Al -1.50 0.88 7.27; Si 3.40 -0.65 -7.06; Si -3.41 0.64 -7.06; Si 1.12 3.27 -7.08; Si -1.14 -3.27 -7.08; N 6.01 3.49 3.98; Al 0.00 3.48 7.22; Al 3.04 -1.74 7.22; Mo 3.37 1.96 -7.05; Mo -3.39 -1.97 -7.05; Al -3.00 -1.75 7.30; N -4.49 -2.61 6.58; N 4.53 2.61 6.59; Al 3.01 3.48 7.26; Al 4.52 0.88 7.27; Mo -6.77 -3.92 -4.83; N 1.52 0.87 9.03; N 0.04 -1.75 9.15; N -1.49 0.89 9.16; Mo -0.01 0.00 -9.33; Si 5.64 3.27 -7.06; Si -5.66 -3.27 -7.07; Si 2.25 1.31 -9.32; Si 2.25 -1.32 -9.33; Si -0.03 2.61 -9.34; Si -2.26 1.31 -9.34; Si 0.01 -2.60 -9.34; Si -2.27 -1.31 -9.34; N 0.02 3.47 9.08; N 3.03 -1.72 9.08; Al 0.04 0.02 9.79; N -3.01 -1.75 9.20; Al 6.02 3.48 7.27; Al 1.49 2.57 9.74; Al 2.98 0.00 9.75; N 3.01 3.45 9.14; N 4.50 0.88 9.15; Al -1.48 2.65 9.82; Al 1.58 -2.61 9.82; Al -1.47 -2.63 9.85; Al -3.00 0.02 9.86; Mo -4.52 0.00 -9.30; Mo -2.25 -3.92 -9.31; Si 4.50 2.61 -9.31; Si -4.51 -2.61 -9.34; Al -4.55 -2.65 9.82; Al 4.52 2.61 9.87; N 6.02 3.48 9.17; Si 1.10 0.64 -11.60; Si -1.12 -0.64 -11.65; Mo 1.13 -1.96 -11.59; Mo -1.14 1.96 -11.59; Si 3.39 -0.65 -11.59; Si -3.40 0.65 -11.59; Si 1.12 3.27 -11.60; Si -1.14 -3.27 -11.60; Mo 3.37 1.96 -11.52; Mo -6.77 -3.92 -9.32; Mo -3.39 -1.96 -11.56; Si -1.16 -0.68 12.26; Mo 1.16 0.66 12.33; Si -1.11 1.95 12.34; Si 1.15 -1.96 12.34; Si 1.14 3.27 12.32; Si 3.42 -0.66 12.32; Si -3.36 -1.96 12.33; Mo -3.38 0.66 12.47; Mo -1.10 -3.28 12.47; Si 3.43 1.97 12.43; Si 5.64 3.27 -11.59; Si -5.66 -3.27 -11.63; Mo -5.63 -3.27 12.36; Si 5.61 3.23 12.42"}, "run_times": ["relaxations with the learned potential PET-MAD, which propose the guest's sites, 3 runs (81 to 153 atoms): 37 to 492 s each on 16 vCPUs (AMD EPYC, Intel Xeon).", "r²SCAN relaxation, 10 runs (81 to 153 atoms): 62 to 459 s each on 8 vCPUs (AMD EPYC, Intel Xeon).", "r²SCAN single point, with a search for lower electronic states, in the DFT code, 4 runs (81 atoms): 231 to 407 s each on 8 vCPUs (AMD EPYC).", "PBEsol stresses of the perfect crystal, for its lattice, in the DFT code (3 atoms): 20 s on 16 vCPUs (AMD EPYC).", "PBEsol single point, with a search for lower electronic states, in the DFT code, 4 runs (81 atoms): 78 to 196 s each on 8 vCPUs (AMD EPYC, Intel Xeon).", "RPBE stresses of the perfect crystal, for its lattice, in the DFT code (3 atoms): 19 s on 16 vCPUs (AMD EPYC).", "RPBE single point, with a search for lower electronic states, in the DFT code, 4 runs (81 atoms): 99 to 221 s each on 8 vCPUs (AMD EPYC).", "r²SCAN single point, with a search for lower electronic states, in the DFT code, 4 runs (153 atoms): 41 to 153 s each on one H200.", "r²SCAN single point, with a search for lower electronic states, in the DFT code, 4 runs (153 atoms): 603 to 1,050 s each on 16 vCPUs (AMD EPYC, Intel Xeon).", "PBEsol single point, with a search for lower electronic states, in the DFT code, 5 runs (153 atoms): 19 to 56 s each on one H200.", "RPBE single point, with a search for lower electronic states, in the DFT code, 5 runs (153 atoms): 20 to 67 s each on one H200.", "r²SCAN relaxation, 9 runs (153 atoms): 25 to 55 s each on one H200.", "rev-vdW-DF2 stresses of the perfect crystal, for its lattice, in the DFT code (3 atoms): 36 s on 16 vCPUs (Intel Xeon).", "rev-vdW-DF2 single point, with a search for lower electronic states, in the DFT code, 2 runs (81 atoms): 112 to 207 s each on 8 vCPUs (AMD EPYC, Intel Xeon).", "r²SCAN relaxation (432 atoms): 30 s on one H100.", "r²SCAN single point, with a search for lower electronic states, in the DFT code, 2 runs (432 atoms): 45 to 69 s each on one H100.", "PBEsol single point, with a search for lower electronic states, in the DFT code, 2 runs (432 atoms): 21 to 35 s each on one H100.", "RPBE single point, with a search for lower electronic states, in the DFT code, 2 runs (432 atoms): 20 to 32 s each on one H100.", "rev-vdW-DF2 single point, with a search for lower electronic states, in the DFT code, 2 runs (432 atoms): 21 to 34 s each on one H100."]}